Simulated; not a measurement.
{"material": "amorphous SiO₂/largely crystalline HfO₂ with an oxide layer of 50% Mg and 50% Y", "family": "dipole layers between amorphous silica and largely crystalline hafnia", "design": {"dopant": "Mg", "codopant": "Y", "share": 50}, "added_cations_1e14_per_cm2": {"Mg": 3.63, "Y": 3.63}, "method": "Learned potentials made this structure. NEP89 quenched the two films, and PET-MAD relaxed them, and then, with every mass set to 25 u, melted the middle of the stack at 5000 K, held it at 3200 K for 4.5 ps, cooled it to 1400 K in 9 ps and then to 100 K, and relaxed it. r²SCAN at 500 eV (PAW, Γ point, dipole correction) then relaxed it for up to 12 steps, towards 0.12 eV/Å. Atoms tagged 0 stayed where the potentials put them, and those tagged 2 moved as one body. The undoped stacks' and crystalline oxides' values were calculated beforehand in the DFT code, with the same PAW files. A threshold shift is the vacuum step of a blank, which is the same stack with a layer of HfO₂, less this stack's.", "check_against_measurements": "This method missed its check: for six elements, differences between mean shifts were 0.32 V off, where 0.25 was allowed and predicting no change gives 0.44. That supports a large change's direction, and not its size. The other quantities are unchecked. Measured with Y alone, in other stacks: −0.14 V for 0.1 nm of its oxide, and −0.22 V for 0.7 nm (Zheng et al., IEEE Transactions on Electron Devices, 2022).", "limits": "There is no silicon channel, gate metal or fixed charge, and the layer was put at the interface by hand. The potentials have no explicit long-range electrostatics. PET-MAD's energies favour large dipoles more than r²SCAN's do, so it probably exaggerates differences between layers. The slab's free faces can set its gap. The melt's height is fixed by an assumed volume for each oxide, which the added thickness mostly repeats.", "note": "This is one small glass. Its step scatters from glass to glass by 0.6 to 1.2 V, depending on the layer, so only the mean of many is a prediction. A state's shares are as the DFT code divides it among the atoms, and another division would give other shares.", "zero_of_the_shifts": "The blank only adds HfO₂ to HfO₂, which should shift nothing, yet its vacuum step lies 0.26 ± 0.05 V from that of the stack with no layer, for an unknown cause. So the zero of these shifts is unsure by about that much, and those from the blank were mostly more negative than the measured ones.", "threshold_shift_of_all_cells_V": {"mean": -0.422, "standard_error": 0.072, "cells": 128, "mean_from_the_stack_with_no_layer": -0.158}, "r2SCAN": {"vacuum_step_hafnia_less_silica_eV": -0.443, "slab_gap_eV": 3.519, "highest_filled_state_shares": {"Si": 0.0, "O": 0.96, "Hf": 0.04, "Mg": 0.0, "Y": 0.0}, "lowest_empty_state_shares": {"Si": 0.0, "O": 0.47, "Hf": 0.49, "Mg": 0.01, "Y": 0.03}, "threshold_shift_V": -1.101, "largest_force_left_eV_per_angstrom": 0.704, "dopants": {"Mg": {"effective_coordination_number": 3.86, "oxygen_bond_angstrom": 1.998, "share_of_its_oxygens_on_Si": 0.57, "share_of_its_oxygens_on_Hf": 0.43}, "Y": {"effective_coordination_number": 5.75, "oxygen_bond_angstrom": 2.298, "share_of_its_oxygens_on_Si": 0.37, "share_of_its_oxygens_on_Hf": 0.74}}, "Si_O_Si_bridges": 42, "oxygens_on_one_Si": 12, "O_O_bonds": 0}, "structure_from_the_learned_potentials": {"cell_angstrom": [10.5, 10.5, 29.0], "elements": "Si O Si Si Si O O O O Si O O Si O O O O O Si O O Si O O Si Si O Si O Si O O O O Si O O Si O Si O O O Si Si O Si Si Si O Si O O O Si O O O O O O O O Si O O O O O Si O O Hf O Hf O O O O O O Hf O O O Hf Hf O Hf O O Hf Hf Hf O O Hf O Hf O O Hf Hf Hf O Hf O O O Hf O O Hf Hf Hf O O O O O O Hf O O Hf O O O O O O O O O O Hf O O Hf Hf O O O O Mg O Mg O Y Mg O O Y Mg O Y O O O O Y O", "tags": "000010011100010000011100110110011101101110000110110000111001101111001000221212122212212122222111211121122122221122122121122111222221111112111111111111111111111111", "positions_angstrom": [[8.664, 9.329, 6.469], [10.185, 8.838, 6.408], [7.684, 6.596, 6.322], [7.259, 2.282, 8.748], [10.498, 9.955, 12.014], [2.057, 10.131, 6.39], [5.978, 1.662, 7.955], [2.909, 5.47, 11.853], [4.346, 3.225, 12.266], [2.799, 2.388, 9.316], [9.453, 3.037, 5.476], [3.985, 9.291, 7.866], [4.941, 5.082, 6.496], [3.846, 0.745, 12.463], [10.035, 4.465, 7.725], [1.264, 8.725, 8.454], [8.048, 9.364, 7.989], [1.68, 3.224, 8.522], [7.469, 8.053, 8.789], [6.512, 10.488, 12.132], [3.211, 7.784, 9.81], [3.888, 8.569, 14.784], [6.226, 5.941, 5.979], [8.746, 0.332, 5.859], [5.304, 4.351, 9.38], [4.399, 4.852, 12.082], [8.416, 2.32, 7.633], [7.757, 0.959, 11.552], [4.198, 3.182, 9.457], [5.539, 1.998, 6.409], [4.389, 0.881, 6.138], [1.013, 7.104, 10.825], [4.284, 9.546, 16.026], [7.551, 1.356, 10.023], [3.386, 0.126, 7.18], [4.822, 9.475, 10.555], [0.686, 4.728, 10.253], [2.026, 5.938, 6.343], [8.956, 10.308, 11.495], [4.872, 10.052, 12.079], [6.811, 3.748, 9.27], [6.88, 1.986, 5.486], [7.811, 8.13, 5.721], [4.512, 8.522, 9.167], [0.859, 4.606, 8.639], [8.039, 2.177, 12.524], [3.046, 2.202, 12.33], [1.22, 8.806, 6.833], [1.3, 5.648, 11.471], [5.247, 5.219, 10.742], [9.922, 4.499, 6.096], [8.8, 5.603, 5.7], [1.813, 5.718, 7.944], [5.887, 7.891, 8.648], [9.183, 8.185, 14.345], [2.331, 2.115, 10.853], [7.897, 7.95, 10.292], [4.932, 5.23, 8.099], [3.539, 5.602, 5.877], [4.428, 7.078, 15.103], [0.424, 0.702, 12.898], [0.9, 5.006, 5.579], [4.709, 8.946, 13.309], [1.652, 8.295, 9.956], [1.092, 9.561, 10.886], [7.705, 8.037, 13.696], [4.967, 3.49, 6.185], [1.839, 7.519, 6.09], [0.541, 5.345, 12.84], [8.409, 1.913, 6.062], [7.998, 6.759, 7.937], [3.024, 1.074, 8.423], [6.331, 5.244, 21.999], [7.443, 3.494, 21.708], [7.82, 7.129, 19.23], [10.164, 10.492, 21.511], [9.03, 8.82, 18.802], [7.773, 1.745, 23.522], [8.42, 4.15, 14.198], [4.964, 1.742, 23.474], [10.163, 3.487, 21.506], [3.667, 10.491, 23.097], [5.456, 4.26, 17.643], [2.195, 10.491, 21.705], [7.444, 10.496, 21.709], [1.155, 10.472, 19.166], [1.079, 1.741, 21.988], [6.705, 5.442, 19.9], [1.081, 8.741, 21.99], [2.523, 8.742, 23.52], [2.522, 1.744, 23.513], [8.919, 3.491, 23.095], [1.081, 5.24, 21.988], [6.583, 2.425, 17.959], [6.194, 7.187, 18.042], [0.877, 5.244, 19.822], [6.332, 8.746, 21.997], [6.86, 1.709, 19.785], [1.865, 6.845, 19.035], [2.97, 4.707, 15.519], [4.915, 10.494, 21.514], [5.016, 5.781, 18.952], [3.512, 0.831, 16.963], [8.918, 10.494, 23.097], [7.775, 5.242, 23.524], [1.808, 3.546, 19.15], [10.217, 1.742, 23.467], [4.965, 5.243, 23.473], [2.193, 6.991, 21.706], [6.329, 1.745, 21.998], [2.548, 1.23, 15.292], [3.168, 5.021, 18.989], [3.667, 6.99, 23.098], [3.665, 3.491, 23.097], [8.196, 0.053, 19.571], [10.162, 6.99, 21.507], [4.965, 8.741, 23.47], [3.772, 7.454, 18.861], [2.522, 5.241, 23.519], [10.4, 1.908, 15.308], [8.268, 3.322, 17.089], [8.921, 6.992, 23.098], [7.775, 8.748, 23.524], [0.532, 3.212, 17.635], [1.757, 3.09, 15.788], [0.278, 4.475, 15.361], [4.914, 6.992, 21.514], [10.217, 5.24, 23.463], [4.914, 3.492, 21.515], [2.194, 3.493, 21.702], [10.217, 8.737, 23.466], [6.826, 5.731, 15.586], [1.169, 8.591, 19.831], [6.706, 8.948, 19.841], [1.731, 1.731, 19.936], [8.705, 5.052, 15.962], [8.82, 6.34, 17.702], [7.443, 6.995, 21.714], [9.672, 1.744, 17.22], [5.04, 4.731, 15.667], [0.742, 0.181, 17.202], [9.864, 1.088, 19.177], [7.903, 0.777, 17.626], [1.177, 7.079, 17.197], [6.174, 6.92, 14.158], [2.002, 2.83, 13.398], [7.744, 8.743, 11.906], [9.69, 6.817, 15.054], [5.053, 9.087, 18.347], [9.86, 7.988, 17.146], [3.066, 10.19, 18.502], [10.153, 8.693, 13.068], [0.878, 10.367, 14.914], [6.78, 3.32, 13.606], [9.479, 9.241, 15.539], [1.479, 6.301, 14.998], [5.661, 3.012, 15.17], [2.269, 8.537, 14.558], [5.349, 0.958, 17.577], [5.337, 5.267, 13.349], [10.164, 3.191, 13.387], [2.932, 2.688, 17.487]]}, "structure_after_r2SCAN": {"cell_angstrom": [10.5, 10.5, 29.0], "elements": "Si O Si Si Si O O O O Si O O Si O O O O O Si O O Si O O Si Si O Si O Si O O O O Si O O Si O Si O O O Si Si O Si Si Si O Si O O O Si O O O O O O O O Si O O O O O Si O O Hf O Hf O O O O O O Hf O O O Hf Hf O Hf O O Hf Hf Hf O O Hf O Hf O O Hf Hf Hf O Hf O O O Hf O O Hf Hf Hf O O O O O O Hf O O Hf O O O O O O O O O O Hf O O Hf Hf O O O O Mg O Mg O Y Mg O O Y Mg O Y O O O O Y O", "tags": "000010011100010000011100110110011101101110000110110000111001101111001000221212122212212122222111211121122122221122122121122111222221111112111111111111111111111111", "positions_angstrom": [[8.664, 9.329, 6.469], [10.185, 8.838, 6.408], [7.684, 6.596, 6.322], [7.259, 2.282, 8.748], [10.554, 10.003, 11.936], [2.057, 10.131, 6.39], [5.978, 1.662, 7.955], [3.044, 5.53, 11.923], [4.434, 3.227, 12.163], [2.824, 2.404, 9.283], [9.453, 3.037, 5.476], [3.985, 9.291, 7.866], [4.941, 5.082, 6.496], [3.903, 0.751, 12.384], [10.035, 4.465, 7.725], [1.264, 8.725, 8.454], [8.048, 9.364, 7.989], [1.68, 3.224, 8.522], [7.469, 8.053, 8.789], [6.559, 10.551, 12.058], [3.236, 7.791, 9.824], [4.208, 8.583, 14.574], [6.226, 5.941, 5.979], [8.746, 0.332, 5.859], [5.326, 4.354, 9.36], [4.548, 4.861, 12.075], [8.416, 2.32, 7.633], [7.822, 1.012, 11.558], [4.229, 3.175, 9.41], [5.539, 1.998, 6.409], [4.389, 0.881, 6.138], [1.09, 7.124, 10.846], [4.835, 9.652, 15.647], [7.625, 1.396, 10.019], [3.386, 0.126, 7.18], [4.864, 9.581, 10.421], [0.783, 4.752, 10.251], [2.026, 5.938, 6.343], [8.985, 10.334, 11.504], [4.949, 10.101, 11.948], [6.83, 3.757, 9.242], [6.88, 1.986, 5.486], [7.811, 8.13, 5.721], [4.512, 8.522, 9.167], [0.859, 4.606, 8.639], [8.088, 2.224, 12.542], [3.15, 2.215, 12.234], [1.22, 8.806, 6.833], [1.435, 5.665, 11.456], [5.265, 5.259, 10.675], [9.922, 4.499, 6.096], [8.8, 5.603, 5.7], [1.813, 5.718, 7.944], [5.887, 7.891, 8.648], [9.417, 8.173, 14.222], [2.365, 2.127, 10.81], [7.888, 7.994, 10.295], [4.932, 5.23, 8.099], [3.539, 5.602, 5.877], [4.669, 7.099, 14.961], [0.52, 0.757, 12.786], [0.9, 5.006, 5.579], [4.87, 8.904, 13.046], [1.681, 8.315, 9.952], [1.139, 9.618, 10.798], [7.881, 7.98, 13.706], [4.967, 3.49, 6.185], [1.839, 7.519, 6.09], [0.671, 5.321, 12.798], [8.409, 1.913, 6.062], [7.998, 6.759, 7.937], [3.024, 1.074, 8.423], [7.265, 5.282, 21.749], [8.377, 3.532, 21.458], [8.413, 7.2, 19.01], [11.098, 10.53, 21.261], [9.747, 8.84, 18.678], [8.708, 1.783, 23.272], [8.625, 4.234, 14.11], [5.899, 1.78, 23.224], [11.097, 3.525, 21.256], [4.601, 10.529, 22.847], [6.05, 4.149, 17.954], [3.129, 10.529, 21.455], [8.379, 10.534, 21.459], [1.754, 10.554, 18.876], [2.014, 1.779, 21.738], [7.467, 5.522, 19.676], [2.015, 8.78, 21.74], [3.457, 8.78, 23.27], [3.456, 1.782, 23.264], [9.853, 3.53, 22.845], [2.015, 5.278, 21.739], [7.158, 2.446, 17.842], [6.644, 7.25, 17.977], [1.876, 5.273, 19.575], [7.266, 8.784, 21.747], [7.568, 1.731, 19.63], [2.485, 6.958, 18.678], [3.307, 4.726, 15.198], [5.849, 10.532, 21.264], [5.586, 5.992, 19.09], [4.335, 0.978, 16.474], [9.852, 10.532, 22.847], [8.71, 5.281, 23.274], [2.637, 3.578, 18.758], [11.151, 1.78, 23.217], [5.9, 5.281, 23.223], [3.127, 7.03, 21.456], [7.263, 1.783, 21.748], [2.91, 1.244, 15.088], [3.888, 5.306, 18.094], [4.602, 7.029, 22.848], [4.599, 3.53, 22.847], [8.87, 0.076, 19.315], [11.096, 7.028, 21.257], [5.899, 8.779, 23.22], [4.339, 7.65, 18.965], [3.456, 5.279, 23.269], [10.775, 1.944, 15.157], [8.807, 3.381, 16.997], [9.855, 7.03, 22.848], [8.709, 8.786, 23.274], [1.21, 3.202, 17.469], [2.142, 3.118, 15.49], [0.569, 4.499, 15.281], [5.848, 7.03, 21.264], [11.151, 5.278, 23.214], [5.848, 3.53, 21.265], [3.128, 3.531, 21.452], [11.151, 8.775, 23.216], [6.971, 5.491, 15.69], [1.94, 8.699, 19.566], [7.392, 9.001, 19.61], [2.476, 1.807, 19.615], [9.066, 5.096, 15.849], [9.308, 6.475, 17.428], [8.377, 7.033, 21.464], [10.212, 1.82, 17.09], [5.19, 4.55, 16.129], [1.027, 0.104, 16.995], [10.49, 1.197, 19.04], [8.526, 0.776, 17.433], [1.665, 7.189, 16.912], [6.443, 6.672, 14.229], [2.142, 2.872, 13.309], [7.724, 8.758, 11.939], [9.998, 6.805, 14.847], [5.567, 9.265, 18.308], [10.39, 8.143, 16.936], [3.581, 10.419, 17.957], [10.316, 8.692, 12.914], [1.202, 10.39, 14.753], [6.89, 3.46, 13.732], [9.783, 9.256, 15.363], [1.819, 6.325, 14.77], [5.866, 2.858, 15.436], [2.579, 8.608, 14.423], [6.013, 0.859, 17.548], [5.646, 5.144, 13.235], [10.301, 3.202, 13.294], [3.671, 2.876, 17.064]]}, "run_times": ["melt and quench of 2 cells with the learned potential PET-MAD, 64 runs (162 atoms): 3,751 to 5,517 s each on 4 vCPUs (AMD EPYC).", "r²SCAN relaxation, 128 runs (162 atoms): 134 to 1,151 s each on 16 vCPUs (AMD EPYC, Intel Xeon).", "HSE06 single point, 4 runs (162 atoms): 426 to 586 s each on 16 vCPUs (AMD EPYC)."]}